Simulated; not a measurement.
{"series": "Al–O pairs in conductors", "what_changes": "the host", "about": "These values are gathered from the members' own records, and the series may have further members that aren't given here. A pair of members is compared in the methods that have both. The methods disagree on it if two put it in opposite orders, each by more than any stated margin, and it's otherwise too close to tell if one is within that margin. Signs are counted likewise. A percentage is null where the mean size is within the margin. Agreement between methods doesn't show that they're right.", "quantities": [{"quantity": "the greatest binding energy among the forms calculated, positive where the two attract, in eV", "methods_and_checks": ["Plane-wave PAW DFT in VASP 6.6.1, at 0 K and with no zero-point energy, in one periodic supercell of the ideal crystal. The learned potential PET-MAD proposed starts, and r²SCAN relaxed them. PBEsol and RPBE are single points on those structures, scaled to each one's own volume, and might themselves prefer others. All three share r²SCAN's corrections for a denser k-mesh and for elastic images. Against five measured pairs of substitutional metals in Cu and Ag, r²SCAN's mean error is 0.03 eV (29%), and it missed our mark on their differences, so close members may be out of order. It binds six measured pairs with interstitial guests in Nb and Ta 8 to 80% too weakly, which met our mark for two interstitials, and missed it for an interstitial with a substitutional guest. Compounds haven't been checked. In three tests in Al and Cu, a larger cell moved r²SCAN's values by 0.001 to 0.08 eV (2 to 60%)."], "members": [{"member": "Cu, with Al (in place of Cu) and O (between the sites)", "note": "r²SCAN's are 1.77 Å apart.", "r²SCAN": 0.661, "PBEsol": 0.648, "RPBE": 0.693}, {"member": "Ir, with Al (in place of Ir) and O (off-centre in a vacancy of Ir)", "note": "r²SCAN's are 1.79 Å apart. Its own record lists doubts.", "r²SCAN": 0.94, "PBEsol": 0.86, "RPBE": 0.867}, {"member": "Mo, with Al (in place of Mo) and O (between the sites)", "note": "r²SCAN's are 1.77 Å apart. Its own record lists doubts.", "r²SCAN": 1.092, "PBEsol": 1.015, "RPBE": 0.963}, {"member": "NiSi, with Al (in place of Si) and O (off-centre in a vacancy of Ni)", "note": "r²SCAN's are 1.85 Å apart. Its own record lists doubts.", "r²SCAN": 0.671, "PBEsol": 0.589, "RPBE": 0.6}, {"member": "Rh, with Al (in place of Rh) and O (between the sites)", "note": "r²SCAN's are 1.76 Å apart. Its own record lists doubts.", "r²SCAN": 0.856, "PBEsol": 0.858, "RPBE": 0.799}, {"member": "Ru, with Al (in place of Ru) and O (between the sites)", "note": "r²SCAN's are 1.72 Å apart. Its own record lists doubts.", "r²SCAN": 1.227, "PBEsol": 1.206, "RPBE": 1.135}, {"member": "W, with Al (in place of W) and O (between the sites)", "note": "r²SCAN's are 1.76 Å apart. Its own record lists doubts.", "r²SCAN": 1.541, "PBEsol": 1.308, "RPBE": 1.282}], "agreement": {"margin": 0.02, "all methods": {"on_each_member's_sign": {"agree": 7, "disagree": 0}, "on_each_pair's_order": {"agree": 19, "disagree": 0, "too_close_to_tell": 2}}, "PBEsol against r²SCAN": {"on_each_member's_sign": {"agree": 7, "disagree": 0}, "on_each_pair's_order": {"agree": 19, "disagree": 0, "too_close_to_tell": 2}, "mean_difference": -0.072, "mean_absolute_difference_as_percent_of_the_mean_size": 7.3, "mean_absolute_difference_in_changes_between_members_as_percent_of_their_mean_size": 22.6}, "RPBE against r²SCAN": {"on_each_member's_sign": {"agree": 7, "disagree": 0}, "on_each_pair's_order": {"agree": 20, "disagree": 0, "too_close_to_tell": 1}, "mean_difference": -0.0927, "mean_absolute_difference_as_percent_of_the_mean_size": 10.2, "mean_absolute_difference_in_changes_between_members_as_percent_of_their_mean_size": 26.0}}}, {"quantity": "the binding energy of the closest form calculated (r²SCAN's lowest of any within 0.15 Å of the least distance), positive where the two attract, in eV", "methods_and_checks": ["Plane-wave PAW DFT in VASP 6.6.1, at 0 K and with no zero-point energy, in one periodic supercell of the ideal crystal. The learned potential PET-MAD proposed starts, and r²SCAN relaxed them. PBEsol and RPBE are single points on those structures, scaled to each one's own volume, and might themselves prefer others. All three share r²SCAN's corrections for a denser k-mesh and for elastic images. Against five measured pairs of substitutional metals in Cu and Ag, r²SCAN's mean error is 0.03 eV (29%), and it missed our mark on their differences, so close members may be out of order. It binds six measured pairs with interstitial guests in Nb and Ta 8 to 80% too weakly, which met our mark for two interstitials, and missed it for an interstitial with a substitutional guest. Compounds haven't been checked. In three tests in Al and Cu, a larger cell moved r²SCAN's values by 0.001 to 0.08 eV (2 to 60%)."], "members": [{"member": "Cu, with Al (in place of Cu) and O (between the sites)", "note": "r²SCAN's are 1.77 Å apart.", "r²SCAN": 0.661, "PBEsol": 0.648, "RPBE": 0.693}, {"member": "Ir, with Al (in place of Ir) and O (off-centre in a vacancy of Ir)", "note": "r²SCAN's are 1.79 Å apart. Its own record lists doubts.", "r²SCAN": 0.94, "PBEsol": 0.86, "RPBE": 0.867}, {"member": "Mo, with Al (in place of Mo) and O (between the sites)", "note": "r²SCAN's are 1.77 Å apart. Its own record lists doubts.", "r²SCAN": 1.092, "PBEsol": 1.015, "RPBE": 0.963}, {"member": "NiSi, with Al (in place of Si) and O (off-centre in a vacancy of Ni)", "note": "r²SCAN's are 1.85 Å apart. Its own record lists doubts.", "r²SCAN": 0.671, "PBEsol": 0.589, "RPBE": 0.6}, {"member": "Rh, with Al (in place of Rh) and O (between the sites)", "note": "r²SCAN's are 1.76 Å apart. Its own record lists doubts.", "r²SCAN": 0.856, "PBEsol": 0.858, "RPBE": 0.799}, {"member": "Ru, with Al (in place of Ru) and O (between the sites)", "note": "r²SCAN's are 1.72 Å apart. Its own record lists doubts.", "r²SCAN": 1.227, "PBEsol": 1.206, "RPBE": 1.135}, {"member": "W, with Al (in place of W) and O (between the sites)", "note": "r²SCAN's are 1.76 Å apart. Its own record lists doubts.", "r²SCAN": 1.541, "PBEsol": 1.308, "RPBE": 1.282}], "agreement": {"margin": 0.02, "all methods": {"on_each_member's_sign": {"agree": 7, "disagree": 0}, "on_each_pair's_order": {"agree": 19, "disagree": 0, "too_close_to_tell": 2}}, "PBEsol against r²SCAN": {"on_each_member's_sign": {"agree": 7, "disagree": 0}, "on_each_pair's_order": {"agree": 19, "disagree": 0, "too_close_to_tell": 2}, "mean_difference": -0.072, "mean_absolute_difference_as_percent_of_the_mean_size": 7.3, "mean_absolute_difference_in_changes_between_members_as_percent_of_their_mean_size": 22.6}, "RPBE against r²SCAN": {"on_each_member's_sign": {"agree": 7, "disagree": 0}, "on_each_pair's_order": {"agree": 20, "disagree": 0, "too_close_to_tell": 1}, "mean_difference": -0.0927, "mean_absolute_difference_as_percent_of_the_mean_size": 10.2, "mean_absolute_difference_in_changes_between_members_as_percent_of_their_mean_size": 26.0}}}]}